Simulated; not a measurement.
{"formula": "VFeCoRu", "space_group": "Pmmm", "property": "electric field gradients and quadrupole couplings", "method": {"name": "r²SCAN", "program": "dft", "known_error": "In our tests on 74 crystals, none a known magnet or with a U, 83 quadrupole couplings lay typically 10% from the measured ones, but small ones can be far off, and in four salts with nearly degenerate d orbitals Fe's Mössbauer splittings were mostly 1.6 to 3 times too large."}, "notes": ["The gradients are for atoms at rest. Vzz is the tensor's principal value of largest size. A coupling is the size of eQVzz/h, for the isotope's tabulated quadrupole moment Q (Stone, IAEA, INDC(NDS)-0833, 2021).", "The gradients are those of the magnetic state, whose order, uneven filling of the orbitals or slight distortion can give a site a gradient or an asymmetry that the structure's symmetry forbids. Where it makes a site's atoms differ, the largest is given. An NQR line leaves out the hyperfine field of that order, which would split it.", "The remaining notes are on the crystal's structure and ground state.", "r²SCAN puts the magnetic metals Cr, Fe and Co too low in energy beside many of their compounds, so one that has been made can seem unstable, most of all where that element is among its competing phases.", "r²SCAN can give a metal moments that are too large, or that the real one lacks, and can choose the wrong order."], "caution": "Some of these results are doubtful; see the notes after them.", "values": {"sites": {"V": {"Vzz_1e21_V_per_m2": -0.96, "asymmetry": 0.98, "isotope": "51V", "quadrupole_coupling_size_MHz": 1.21, "highest_NQR_line_MHz": 0.232}, "Fe": {"Vzz_1e21_V_per_m2": -1.15, "asymmetry": 0.21}, "Co": {"Vzz_1e21_V_per_m2": 0.88, "asymmetry": 0.49, "isotope": "59Co", "quadrupole_coupling_size_MHz": 8.93, "highest_NQR_line_MHz": 1.87}, "Ru": {"Vzz_1e21_V_per_m2": -5.3, "asymmetry": 0.91, "isotope": "101Ru", "quadrupole_coupling_size_MHz": 59.0, "highest_NQR_line_MHz": 15.8}}}, "structure": {"cell": {"a": 2.96, "b": 4.02, "c": 4.226}, "sites": [["V", "1a", 0, 0, 0], ["Fe", "1g", 0, 0.5, 0.5], ["Co", "1d", 0.5, 0, 0.5], ["Ru", "1f", 0.5, 0.5, 0]], "relaxed_in": "r²SCAN", "starting_structure": "a calculated one from the Alexandria database"}, "ground_state": {"method": "r²SCAN", "program": "dft", "energy_above_hull_meV_per_atom": 137, "magnetic_order": "ferromagnetic"}, "notes_on_the_results": {"notes": ["By Löwdin's projections, V's d orbitals hold 3.92 electrons, and dxy + dx²−y² − (dxz + dyz)/2 − dz² is −0.04, with z along the axis of Vzz. These counts move charge from anions to cations, so they compare only between sites with like neighbours, and to about 0.03 electron. A positive imbalance makes Vzz more positive, but uneven p orbitals, which aren't counted, often outweigh it.", "At Fe, Co and Ru, a coarser mesh of k-points may change the gradient by up to a quarter, or by 0.04 × 10²¹ V/m² where it is small.", "Where the asymmetry is near 1, Vzz's sign and axis say little.", "The remaining notes are on the crystal's structure and ground state.", "The crystal's relaxation moved far from the starting structure."]}, "run_times": {"this_property": ["r²SCAN single point with electric field gradients, 2 runs (4 atoms, spin-polarised): 86 s (7,800 k-points) and 1.9 min (19,440 k-points) on 16 vCPUs.", "r²SCAN single point (4 atoms, 4,224 k-points, spin-polarised): 45 s on 16 vCPUs (Intel Xeon).", "Together these used 66 vCPU-minutes."]}}